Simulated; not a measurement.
{"material": "amorphous Ta₆₉Si₃₁ oxide", "family": "optical oxide films and glasses", "design": {"base": "Ta", "second": "Si", "second_percent": 31, "third": null, "third_percent": 0, "fourth": null, "fourth_percent": 0}, "nominal_atomic_percent": {"O": 70.1, "Si": 9.27, "Ta": 20.63}, "method": "One cell of this glass, which learned potentials quenched from the melt and DFT then relaxed. One cell's values scatter about the glass's. Springs kept the hot anions from pairing. So fast a quench leaves more disorder than a real glass has, and the composition may really crystallise or unmix. VASP then calculated the cells in r²SCAN+rVV10 at one k-point, without spin. A cell counts as relaxed if no force is over 0.15 eV/Å. A learned potential proposes how the ions follow a strain or a field, and directions in which it slides are pinned. That can leave one cell's modulus a fifth too high. The moduli are Voigt's averages, an upper bound. Neighbours are counted within 1.32 times the cation's usual distance to its three nearest anions, and their means are over the cations. The mean bond length averages each kind of bond's median. The formation energy is from the elements' crystals and molecules, whose runs had their own cutoff and k-meshes, with no correction. The electrons' responses are plain r²SCAN's. The spectrum is of independent electrons on a finer mesh, with the empty bands raised by HSE06's shift. Tauc's line is fitted where α is 30,000 to 200,000 per cm, and no gap is given where it ends well below the cells' lowest transitions. The index is at 633 nm, from ε∞ in a finite field, with that spectrum's dispersion.", "check_against_measurements": {"summary": "Against measurements on dense films and bulk glasses of oxides and oxynitrides, this method's mean error, and its root-mean-square error in a change, were: density 1% low and 5% (45 cases); Young's modulus 18% low and 21% (29 cases); index 1% high and 3% (34 cases); dielectric constant κ 3% low and 37% (76 cases); Tauc gap 13% low and 23% (31 cases, and 1 with no value). Over amorphous materials of all sorts, they were 1% high and 2% for 50 bond lengths, and 1% high and 13% for 53 coordination numbers. No formation energy or thermal conductivity was compared.", "properties": {"density": {"bar": "met", "least_change_taken_as_resolved": "12%"}, "Young's modulus": {"bar": "missed, with an error in a change of 21% (23% among films), against a bar of 11% and 64% for predicting no change", "least_change_taken_as_resolved": "26%"}, "refractive index": {"bar": "missed, with an error in a change of 4.1% among films, against a bar of 3.5% and 19% for predicting no change", "least_change_taken_as_resolved": "7%"}, "dielectric constant κ": {"bar": "missed, with an error in a change of 37% (45% among films), against a bar of 15% and 90% for predicting no change", "least_change_taken_as_resolved": "57%"}, "Tauc gap": {"bar": "missed, with an error in a change of 23%, against a bar of 9% and 39% for predicting no change", "least_change_taken_as_resolved": "26%"}, "mean bond length": {"bar": "missed, with an error in a change of 2.7% among films, against a bar of 2% and 22% for predicting no change", "least_change_taken_as_resolved": "4%"}, "mean coordination number": {"bar": "missed, with an error in a change of 13% (15% among films), against a bar of 10% and 69% for predicting no change", "least_change_taken_as_resolved": "17%"}}}, "atoms_in_the_cell": {"O": 68, "Si": 9, "Ta": 20}, "density_g_per_cm3": 5.75, "youngs_modulus_gpa": 82.869, "mean_coordination": 5.0, "mean_bond_length_angstrom": 1.86, "formation_energy_ev_per_atom": -2.992, "static_dielectric_constant": 12.026, "refractive_index": 1.879, "tauc_gap_ev": 4.917, "bulk_modulus_gpa": 54.655, "shear_modulus_gpa": 33.219, "electronic_dielectric_constant": 3.41, "hse06_gap_between_levels_at_gamma_ev": 4.802, "failures": [], "structure_from_the_learned_potential": {"cubic_cell_side_angstrom": 11.286, "positions_angstrom": {"O": [[9.02, 4.227, 3.941], [9.64, 6.258, 2.059], [6.678, 3.525, 6.802], [1.108, 8.983, 5.524], [7.484, 4.731, 1.739], [7.367, 1.491, 8.624], [0.01, 3.903, 2.083], [1.728, 10.755, 3.434], [10.757, 3.545, 10.806], [3.188, 1.714, 7.885], [10.721, 9.443, 3.313], [2.593, 0.587, 5.685], [1.436, 6.827, 7.211], [5.44, 10.872, 7.289], [9.229, 4.476, 6.91], [0.157, 5.242, 5.312], [1.927, 3.108, 5.931], [4.85, 6.42, 2.293], [7.153, 7.171, 1.249], [4.474, 3.513, 9.609], [1.239, 9.083, 9.304], [0.342, 6.032, 0.093], [4.248, 3.52, 2.516], [4.234, 10.241, 4.474], [8.056, 10.343, 7.595], [7.972, 10.5, 10.074], [2.989, 9.005, 2.013], [10.652, 9.1, 7.37], [4.417, 2.628, 5.755], [3.631, 1.238, 3.425], [8.853, 1.894, 6.306], [2.175, 5.32, 2.028], [3.28, 9.82, 10.853], [8.544, 1.439, 3.543], [7.367, 10.148, 4.725], [9.914, 10.796, 5.438], [8.234, 6.81, 8.367], [9.054, 2.694, 1.382], [5.176, 8.511, 0.685], [3.588, 7.32, 9.151], [11.222, 1.453, 0.638], [5.037, 0.667, 9.774], [3.2, 9.151, 7.342], [6.448, 1.069, 5.481], [5.803, 9.172, 9.169], [3.465, 1.954, 0.391], [5.157, 6.013, 10.951], [0.825, 9.856, 0.536], [5.61, 8.379, 6.231], [10.591, 5.985, 9.099], [1.6, 2.759, 9.775], [10.596, 11.143, 9.467], [7.76, 4.251, 8.92], [6.389, 2.069, 1.799], [3.344, 5.022, 7.589], [6.469, 3.329, 4.197], [2.382, 5.247, 10.142], [7.629, 6.001, 5.73], [8.721, 5.952, 10.916], [9.586, 8.299, 9.907], [0.875, 7.473, 2.615], [3.044, 5.41, 4.793], [4.696, 11.023, 1.47], [5.584, 6.295, 8.029], [9.768, 7.363, 5.107], [1.773, 0.352, 9.965], [10.177, 2.275, 8.755], [0.799, 4.378, 7.919]], "Si": [[5.577, 6.975, 0.916], [4.074, 9.613, 0.968], [3.035, 2.012, 6.318], [9.271, 6.731, 9.619], [10.574, 2.914, 1.051], [6.008, 2.664, 5.59], [8.282, 6.032, 1.183], [1.748, 10.069, 10.461], [3.001, 0.005, 4.244]], "Ta": [[1.831, 4.961, 6.36], [9.52, 5.387, 5.275], [10.564, 9.051, 5.152], [7.237, 5.465, 7.46], [3.583, 1.896, 9.725], [8.549, 2.806, 7.971], [4.57, 1.637, 1.847], [0.248, 5.836, 1.85], [9.396, 9.862, 8.861], [4.763, 8.232, 8.018], [1.367, 8.596, 7.442], [0.143, 1.544, 10.038], [6.567, 11.064, 8.939], [3.66, 5.166, 3.028], [7.746, 3.139, 2.734], [1.112, 9.327, 2.323], [8.381, 0.548, 5.104], [0.617, 4.737, 9.718], [4.078, 5.446, 9.36], [5.728, 10.135, 5.612]]}}, "structure_relaxed_by_dft": {"cubic_cell_side_angstrom": 11.272, "positions_angstrom": {"O": [[8.975, 4.17, 3.939], [9.618, 6.197, 2.088], [6.649, 3.515, 6.83], [1.07, 8.956, 5.481], [7.46, 4.684, 1.727], [7.381, 1.454, 8.617], [0.045, 3.848, 2.127], [1.709, 10.708, 3.434], [10.761, 3.516, 10.825], [3.129, 1.702, 7.88], [10.668, 9.441, 3.288], [2.564, 0.562, 5.675], [1.436, 6.813, 7.144], [5.374, 10.59, 7.356], [9.202, 4.506, 6.906], [0.139, 5.227, 5.258], [1.9, 3.097, 5.894], [4.851, 6.46, 2.278], [7.165, 7.15, 1.242], [4.476, 3.569, 9.553], [1.237, 9.086, 9.266], [0.329, 5.973, 0.134], [4.286, 3.554, 2.533], [4.255, 10.281, 4.413], [8.048, 10.318, 7.613], [8.001, 10.489, 10.101], [2.963, 8.974, 1.988], [10.62, 9.091, 7.359], [4.398, 2.577, 5.777], [3.541, 1.291, 3.405], [8.823, 1.95, 6.283], [2.185, 5.307, 2.028], [3.286, 9.788, 10.813], [8.495, 1.384, 3.549], [7.404, 10.103, 4.749], [9.952, 10.833, 5.464], [8.233, 6.813, 8.362], [9.068, 2.65, 1.411], [5.215, 8.566, 0.725], [3.597, 7.4, 9.033], [11.253, 1.423, 0.657], [5.046, 0.689, 9.734], [3.164, 9.2, 7.256], [6.425, 0.989, 5.624], [5.873, 9.108, 9.263], [3.451, 2.023, 0.372], [5.139, 6.088, 10.907], [0.822, 9.838, 0.51], [5.586, 8.319, 6.137], [10.603, 5.992, 9.087], [1.623, 2.794, 9.788], [10.61, 11.135, 9.461], [7.747, 4.262, 8.925], [6.369, 2.035, 1.779], [3.346, 5.03, 7.544], [6.461, 3.211, 4.224], [2.38, 5.336, 10.055], [7.588, 5.982, 5.688], [8.729, 5.919, 10.908], [9.595, 8.283, 9.932], [0.856, 7.449, 2.638], [3.045, 5.436, 4.794], [4.618, 11.05, 1.467], [5.591, 6.341, 7.998], [9.728, 7.354, 5.109], [1.792, 0.37, 9.961], [10.175, 2.303, 8.756], [0.818, 4.376, 7.903]], "Si": [[5.583, 7.014, 0.906], [4.053, 9.618, 0.966], [2.988, 1.994, 6.309], [9.27, 6.715, 9.618], [10.591, 2.874, 1.083], [5.988, 2.61, 5.64], [8.272, 5.988, 1.186], [1.751, 10.062, 10.431], [2.976, 0.022, 4.216]], "Ta": [[1.821, 4.959, 6.332], [9.488, 5.372, 5.246], [10.516, 9.053, 5.126], [7.231, 5.469, 7.438], [3.599, 1.945, 9.697], [8.521, 2.803, 7.989], [4.528, 1.682, 1.844], [0.251, 5.784, 1.898], [9.426, 9.832, 8.863], [4.798, 8.373, 7.954], [1.37, 8.585, 7.402], [0.166, 1.555, 10.037], [6.584, 10.991, 8.98], [3.677, 5.202, 3.034], [7.724, 3.087, 2.731], [1.09, 9.296, 2.302], [8.383, 0.541, 5.142], [0.633, 4.738, 9.715], [4.099, 5.53, 9.28], [5.73, 10.101, 5.567]]}}, "run_times": ["melt and quench on the learned potential PET-MAD-S 1.6 (with VASP's single points, to correct its pressure), 6 runs (97 atoms): 3,244 to 5,644 s each on 4 vCPUs (Intel Xeon).", "r²SCAN+rVV10 relaxation in VASP, 6 runs (97 atoms): 358 to 1,249 s each on 16 vCPUs (AMD EPYC, Intel Xeon).", "r²SCAN response to a field in VASP, 4 runs (97 atoms): 1,051 to 2,048 s each on 16 vCPUs (AMD EPYC, Intel Xeon).", "r²SCAN+rVV10 force constants in VASP, 4 runs (97 atoms): 510 to 907 s each on 16 vCPUs (AMD EPYC, Intel Xeon).", "r²SCAN+rVV10 elastic constants in VASP, 6 runs (97 atoms): 760 to 1,517 s each on 16 vCPUs (AMD EPYC, Intel Xeon).", "HSE06 levels in VASP, 4 runs (97 atoms): 183 to 282 s each on 16 vCPUs (AMD EPYC, Intel Xeon).", "r²SCAN optical spectrum in VASP, 4 runs (97 atoms): 427 to 927 s each on 16 vCPUs (AMD EPYC, Intel Xeon).", "r²SCAN response to a field in VASP (again, by damped steps, as the Born charges had missed their sum rule), 2 runs (97 atoms): 2,584 to 3,158 s each on 16 vCPUs (AMD EPYC)."]}